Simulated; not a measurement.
{"formula": "Rb3CuO2", "space_group": "P2_1/c", "property": "infrared spectrum", "method": {"name": "r²SCAN, from the harmonic vibrations at Γ and the Born charges", "program": "dft", "known_error": "In our tests of r²SCAN on 200 measured infrared and Raman lines of 41 crystals, half of the frequencies were within 1.6% and nine in ten within 7%, soft ones worst, but no intensity was compared with a measurement."}, "notes": ["By symmetry, the optical modes are 18Ag + 18Bg, seen in Raman spectra alone; and 17Au + 16Bu, seen in infrared spectra alone.", "Only a few kinds of bond are examined in naming a mode's motion, so it may also stretch others.", "The lines are at their harmonic, transverse frequencies. Stability away from Γ wasn't calculated. Intensities are areas, averaged over directions and for a mole of the formula as it's written. A relative one has the largest as 100, and is null where symmetry forbids the line. Brackets give the direction of the field that is absorbed. Only the main shares of the kinetic energy are given.", "The remaining notes are on the crystal's structure and ground state.", "r²SCAN puts Cu's and Ag's filled d levels too high, so such a compound's gap is typically 0.8 to 1.5 eV too narrow, and can close."], "structure": {"cell": {"a": 6.723, "b": 9.668, "c": 9.404, "beta": 111.98}, "sites": [["Rb", "4e", 0.2368, 0.0228, 0.3749], ["Rb", "4e", 0.2542, 0.0338, 0.9954], ["Rb", "4e", 0.2579, 0.7084, 0.1872], ["Cu", "4e", 0.2093, 0.1796, 0.673], ["O", "4e", 0.0079, 0.699, 0.3786], ["O", "4e", 0.4311, 0.0619, 0.7224]], "relaxed_in": "r²SCAN", "starting_structure": "a measured one from the Crystallography Open Database"}, "values": {"infrared_active_lines": 33, "strongest_line_cm-1": 619, "its_intensity_km_per_mol": 423, "total_intensity_km_per_mol": 1439, "highest_polar_longitudinal_frequency_cm-1": 658, "lines": [{"frequency_cm-1": 39, "symmetry": "Au (∥ b)", "relative_intensity": 0, "raman_active": false, "kinetic_energy": "Rb 88%"}, {"frequency_cm-1": 47, "symmetry": "Bg", "relative_intensity": null, "raman_active": true, "kinetic_energy": "Rb 96%"}, {"frequency_cm-1": 49, "symmetry": "Au (∥ b)", "relative_intensity": 0, "raman_active": false, "kinetic_energy": "Rb 83%"}, {"frequency_cm-1": 51, "symmetry": "Bu (⊥ b)", "relative_intensity": 0, "raman_active": false, "kinetic_energy": "Rb 86%"}, {"frequency_cm-1": 53, "symmetry": "Bg", "relative_intensity": null, "raman_active": true, "kinetic_energy": "Rb 67%, Cu 23%"}, {"frequency_cm-1": 53, "symmetry": "Ag", "relative_intensity": null, "raman_active": true, "kinetic_energy": "Rb 88%"}, {"frequency_cm-1": 57, "symmetry": "Au (∥ b)", "relative_intensity": 0, "raman_active": false, "kinetic_energy": "Rb 89%"}, {"frequency_cm-1": 59, "symmetry": "Au (∥ b)", "relative_intensity": 0, "raman_active": false, "kinetic_energy": "Rb 99%"}, {"frequency_cm-1": 60, "symmetry": "Ag", "relative_intensity": null, "raman_active": true, "kinetic_energy": "Rb 90%"}, {"frequency_cm-1": 63, "symmetry": "Ag", "relative_intensity": null, "raman_active": true, "kinetic_energy": "Rb 91%"}, {"frequency_cm-1": 64, "symmetry": "Bu (⊥ b)", "relative_intensity": 1, "raman_active": false, "kinetic_energy": "Rb 95%"}, {"frequency_cm-1": 64, "symmetry": "Bg", "relative_intensity": null, "raman_active": true, "kinetic_energy": "Rb 94%"}, {"frequency_cm-1": 67, "symmetry": "Ag", "relative_intensity": null, "raman_active": true, "kinetic_energy": "Rb 76%, Cu 16%"}, {"frequency_cm-1": 70, "symmetry": "Bu (⊥ b)", "relative_intensity": 0, "raman_active": false, "kinetic_energy": "Rb 75%"}, {"frequency_cm-1": 71, "symmetry": "Bg", "relative_intensity": null, "raman_active": true, "kinetic_energy": "Rb 82%"}, {"frequency_cm-1": 75, "symmetry": "Ag", "relative_intensity": null, "raman_active": true, "kinetic_energy": "Rb 94%"}, {"frequency_cm-1": 75, "symmetry": "Bg", "relative_intensity": null, "raman_active": true, "kinetic_energy": "Rb 98%"}, {"frequency_cm-1": 75, "symmetry": "Bu (⊥ b)", "relative_intensity": 0, "raman_active": false, "kinetic_energy": "Rb 97%"}, {"frequency_cm-1": 76, "symmetry": "Ag", "relative_intensity": null, "raman_active": true, "kinetic_energy": "Rb 70%, Cu 21%"}, {"frequency_cm-1": 82, "symmetry": "Au (∥ b)", "relative_intensity": 0, "raman_active": false, "kinetic_energy": "Rb 80%"}, {"frequency_cm-1": 83, "symmetry": "Bu (⊥ b)", "relative_intensity": 0, "raman_active": false, "kinetic_energy": "Rb 94%"}, {"frequency_cm-1": 87, "symmetry": "Ag", "relative_intensity": null, "raman_active": true, "kinetic_energy": "Rb 64%, Cu 25%"}, {"frequency_cm-1": 87, "symmetry": "Bu (⊥ b)", "relative_intensity": 2, "raman_active": false, "kinetic_energy": "Rb 87%"}, {"frequency_cm-1": 89, "symmetry": "Ag", "relative_intensity": null, "raman_active": true, "kinetic_energy": "Rb 84%"}, {"frequency_cm-1": 93, "symmetry": "Bg", "relative_intensity": null, "raman_active": true, "kinetic_energy": "Rb 84%"}, {"frequency_cm-1": 95, "symmetry": "Au (∥ b)", "relative_intensity": 0, "raman_active": false, "kinetic_energy": "Rb 80%, Cu 15%"}, {"frequency_cm-1": 98, "symmetry": "Ag", "relative_intensity": null, "raman_active": true, "kinetic_energy": "Rb 64%, Cu 26%"}, {"frequency_cm-1": 99, "symmetry": "Au (∥ b)", "relative_intensity": 0, "raman_active": false, "kinetic_energy": "Rb 89%"}, {"frequency_cm-1": 99, "symmetry": "Bg", "relative_intensity": null, "raman_active": true, "kinetic_energy": "Rb 96%"}, {"frequency_cm-1": 106, "symmetry": "Bu (⊥ b)", "relative_intensity": 5, "raman_active": false, "kinetic_energy": "Rb 69%, Cu 21%"}, {"frequency_cm-1": 106, "symmetry": "Bg", "relative_intensity": null, "raman_active": true, "kinetic_energy": "Rb 92%"}, {"frequency_cm-1": 107, "symmetry": "Au (∥ b)", "relative_intensity": 2, "raman_active": false, "kinetic_energy": "Rb 80%"}, {"frequency_cm-1": 112, "symmetry": "Bg", "relative_intensity": null, "raman_active": true, "kinetic_energy": "Rb 50%, Cu 35%"}, {"frequency_cm-1": 114, "symmetry": "Bu (⊥ b)", "relative_intensity": 24, "raman_active": false, "kinetic_energy": "Cu 47%, Rb 38%", "motion": "shifts CuO₂ groups"}, {"frequency_cm-1": 115, "symmetry": "Au (∥ b)", "relative_intensity": 8, "raman_active": false, "kinetic_energy": "Cu 54%, Rb 28%, O 18%", "motion": "shifts CuO₂ groups"}, {"frequency_cm-1": 117, "symmetry": "Bu (⊥ b)", "relative_intensity": 26, "raman_active": false, "kinetic_energy": "Rb 37%, Cu 33%, O 30%"}, {"frequency_cm-1": 118, "symmetry": "Ag", "relative_intensity": null, "raman_active": true, "kinetic_energy": "Cu 48%, Rb 33%, O 19%", "motion": "shifts CuO₂ groups"}, {"frequency_cm-1": 119, "symmetry": "Au (∥ b)", "relative_intensity": 0, "raman_active": false, "kinetic_energy": "Rb 47%, Cu 29%, O 24%"}, {"frequency_cm-1": 119, "symmetry": "Bg", "relative_intensity": null, "raman_active": true, "kinetic_energy": "Rb 81%"}, {"frequency_cm-1": 125, "symmetry": "Ag", "relative_intensity": null, "raman_active": true, "kinetic_energy": "Rb 54%, Cu 37%"}, {"frequency_cm-1": 129, "symmetry": "Au (∥ b)", "relative_intensity": 22, "raman_active": false, "kinetic_energy": "Cu 38%, Rb 37%, O 25%", "motion": "shifts CuO₂ groups"}, {"frequency_cm-1": 132, "symmetry": "Bu (⊥ b)", "relative_intensity": 2, "raman_active": false, "kinetic_energy": "Rb 55%, Cu 31%"}, {"frequency_cm-1": 134, "symmetry": "Bg", "relative_intensity": null, "raman_active": true, "kinetic_energy": "Cu 63%, Rb 22%", "motion": "shifts CuO₂ groups"}, {"frequency_cm-1": 136, "symmetry": "Bg", "relative_intensity": null, "raman_active": true, "kinetic_energy": "Cu 70%, Rb 19%", "motion": "shifts CuO₂ groups"}, {"frequency_cm-1": 137, "symmetry": "Ag", "relative_intensity": null, "raman_active": true, "kinetic_energy": "Rb 72%, Cu 18%"}, {"frequency_cm-1": 142, "symmetry": "Bu (⊥ b)", "relative_intensity": 4, "raman_active": false, "kinetic_energy": "O 63%, Cu 26%", "motion": "turns CuO₂ groups"}, {"frequency_cm-1": 154, "symmetry": "Au (∥ b)", "relative_intensity": 0, "raman_active": false, "kinetic_energy": "O 70%, Rb 15%", "motion": "turns CuO₂ groups"}, {"frequency_cm-1": 157, "symmetry": "Bg", "relative_intensity": null, "raman_active": true, "kinetic_energy": "O 80%", "motion": "turns CuO₂ groups"}, {"frequency_cm-1": 162, "symmetry": "Au (∥ b)", "relative_intensity": 0, "raman_active": false, "kinetic_energy": "O 68%, Cu 25%", "motion": "turns CuO₂ groups"}, {"frequency_cm-1": 171, "symmetry": "Ag", "relative_intensity": null, "raman_active": true, "kinetic_energy": "O 89%", "motion": "turns CuO₂ groups"}, {"frequency_cm-1": 186, "symmetry": "Ag", "relative_intensity": null, "raman_active": true, "kinetic_energy": "O 89%", "motion": "turns CuO₂ groups"}, {"frequency_cm-1": 192, "symmetry": "Bg", "relative_intensity": null, "raman_active": true, "kinetic_energy": "O 89%", "motion": "turns CuO₂ groups"}, {"frequency_cm-1": 217, "symmetry": "Bu (⊥ b)", "relative_intensity": 9, "raman_active": false, "kinetic_energy": "O 77%, Cu 18%"}, {"frequency_cm-1": 226, "symmetry": "Ag", "relative_intensity": null, "raman_active": true, "kinetic_energy": "O 74%, Cu 24%", "motion": "bends CuO₂ groups"}, {"frequency_cm-1": 234, "symmetry": "Bu (⊥ b)", "relative_intensity": 23, "raman_active": false, "kinetic_energy": "O 82%, Cu 15%", "motion": "bends CuO₂ groups"}, {"frequency_cm-1": 237, "symmetry": "Au (∥ b)", "relative_intensity": 9, "raman_active": false, "kinetic_energy": "O 81%, Cu 17%", "motion": "bends CuO₂ groups"}, {"frequency_cm-1": 241, "symmetry": "Bg", "relative_intensity": null, "raman_active": true, "kinetic_energy": "O 82%, Cu 16%", "motion": "bends CuO₂ groups"}, {"frequency_cm-1": 244, "symmetry": "Ag", "relative_intensity": null, "raman_active": true, "kinetic_energy": "O 81%, Cu 18%", "motion": "bends CuO₂ groups"}, {"frequency_cm-1": 248, "symmetry": "Bu (⊥ b)", "relative_intensity": 14, "raman_active": false, "kinetic_energy": "O 87%", "motion": "bends CuO₂ groups"}, {"frequency_cm-1": 251, "symmetry": "Au (∥ b)", "relative_intensity": 10, "raman_active": false, "kinetic_energy": "O 85%", "motion": "bends CuO₂ groups"}, {"frequency_cm-1": 271, "symmetry": "Bg", "relative_intensity": null, "raman_active": true, "kinetic_energy": "O 93%", "motion": "bends CuO₂ groups"}, {"frequency_cm-1": 584, "symmetry": "Au (∥ b)", "relative_intensity": 0, "raman_active": false, "kinetic_energy": "O 100%", "motion": "stretches Cu–O symmetrically"}, {"frequency_cm-1": 585, "symmetry": "Ag", "relative_intensity": null, "raman_active": true, "kinetic_energy": "O 99%", "motion": "stretches Cu–O symmetrically"}, {"frequency_cm-1": 586, "symmetry": "Bg", "relative_intensity": null, "raman_active": true, "kinetic_energy": "O 100%", "motion": "stretches Cu–O symmetrically"}, {"frequency_cm-1": 600, "symmetry": "Bu (⊥ b)", "relative_intensity": 0, "raman_active": false, "kinetic_energy": "O 100%", "motion": "stretches Cu–O symmetrically"}, {"frequency_cm-1": 613, "symmetry": "Ag", "relative_intensity": null, "raman_active": true, "kinetic_energy": "O 69%, Cu 31%", "motion": "stretches Cu–O antisymmetrically"}, {"frequency_cm-1": 619, "symmetry": "Au (∥ b)", "relative_intensity": 76, "raman_active": false, "kinetic_energy": "O 69%, Cu 31%", "motion": "stretches Cu–O antisymmetrically"}, {"frequency_cm-1": 619, "symmetry": "Bu (⊥ b)", "relative_intensity": 100, "raman_active": false, "kinetic_energy": "O 69%, Cu 31%", "motion": "stretches Cu–O antisymmetrically"}, {"frequency_cm-1": 632, "symmetry": "Bg", "relative_intensity": null, "raman_active": true, "kinetic_energy": "O 70%, Cu 30%", "motion": "stretches Cu–O antisymmetrically"}]}, "ground_state": {"method": "r²SCAN", "program": "dft", "energy_above_hull_meV_per_atom": 0, "magnetic_order": "none"}, "notes_on_the_results": {"notes": ["The Born charges, as means over directions and each element's atoms, are 1.15 for Rb, 0.01 for Cu and −1.73 for O. A line's dipole needn't follow from the mean Born charges, since their principal values run from −0.88 to 1.73 for Cu and from −2.62 to −1.27 for O."]}, "run_times": {"this_property": ["r²SCAN DFPT Γ-point phonons, permittivity and Born charges with their ground state (24 atoms, 24 k-points, further k-points of its own for the field's response): 2.9 min on 16 vCPUs (Intel Xeon)."]}}